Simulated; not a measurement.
{"formula": "Cu9V4O18Cl2", "space_group": "P-1", "property": "magnetic ground state among collinear orders", "method": {"name": "r²SCAN", "program": "dft", "known_error": "On insulators without a U in our tests, it told rightly whether a magnet has a net moment or is an antiferromagnet in 124 of 135, missed measured ordered moments by 0.4 μB on average, and gave an order to 9 of 22 that really have none. Its competing phases and elements may have used any of our builds. Put on one zero, their energies agreed within 0.13 meV per atom in nine of ten, but about one magnetic run in fifty ended in another state."}, "notes": ["The moments are spins alone, and a site's is that within a sphere whose radius is about 0.4 of its atom's shortest bond.", "A label such as Cu1 counts that element's sites, in the structure's order."], "caution": "Some of these results are doubtful; see the notes after them.", "structure": {"cell": {"a": 6.427, "b": 8.263, "c": 9.179, "alpha": 104.94, "beta": 96.19, "gamma": 107.24}, "sites": [["Cu", "1a", 0, 0, 0], ["Cu", "1b", 0, 0, 0.5], ["Cu", "1d", 0.5, 0, 0], ["Cu", "2i", 0.1467, 0.7255, 0.0306], ["Cu", "2i", 0.1657, 0.8308, 0.6872], ["Cu", "2i", 0.4107, 0.5389, 0.639], ["V", "2i", 0.1123, 0.5864, 0.3515], ["V", "2i", 0.3227, 0.2526, 0.8501], ["O", "2i", 0.0867, 0.7824, 0.4636], ["O", "2i", 0.1157, 0.5902, 0.172], ["O", "2i", 0.1265, 0.2341, 0.9653], ["O", "2i", 0.133, 0.5872, 0.6575], ["O", "2i", 0.1923, 0.8867, 0.9038], ["O", "2i", 0.2104, 0.0703, 0.6832], ["O", "2i", 0.3446, 0.5404, 0.4214], ["O", "2i", 0.3903, 0.4409, 0.8056], ["O", "2i", 0.4557, 0.7773, 0.0513], ["Cl", "2i", 0.3458, 0.1299, 0.2752]], "relaxed_in": "r²SCAN", "starting_structure": "a measured one from the Crystallography Open Database"}, "values": {"magnetic_order": "ferrimagnetic", "kind_of_order_is_decided_in_this_method": false, "net_moment_μB_per_formula_unit": 3.0, "magnetisation_T": 0.079, "site_moments_μB": {"Cu1": 0.62, "Cu2": -0.66, "Cu3": 0.63, "Cu4": 0.63, "Cu5": -0.58, "Cu6": 0.66, "V2": 0.03, "O1": -0.09, "O2": 0.04, "O3": 0.1, "O5": 0.18, "O6": -0.1, "O7": 0.1, "O8": 0.06, "O9": 0.1}, "list_of_orders": [{"order": "the ground state's order (spins opposed in none of the Cu1–Cu4 pairs at 2.78 Å, none of the Cu3–Cu4 pairs at 2.81 Å, none of the Cu6–Cu6 pairs at 2.92 Å, all of the Cu3–Cu5 pairs at 3.09 Å, all of the Cu5–Cu6 pairs at 3.17 Å and all of the Cu1–Cu5 pairs at 5.39 Å)", "energy_meV_per_magnetic_atom": -22}, {"order": "spins opposed in none of the Cu1–Cu4 pairs at 2.78 Å, none of the Cu3–Cu4 pairs at 2.81 Å, all of the Cu6–Cu6 pairs at 2.92 Å, all of the Cu3–Cu5 pairs at 3.09 Å, none of the Cu5–Cu6 pairs at 3.17 Å and all of the Cu1–Cu5 pairs at 5.39 Å", "energy_meV_per_magnetic_atom": -21}, {"order": "spins opposed in none of the Cu1–Cu4 pairs at 2.78 Å, none of the Cu3–Cu4 pairs at 2.81 Å, all of the Cu6–Cu6 pairs at 2.92 Å, all of the Cu3–Cu5 pairs at 3.09 Å, all of the Cu5–Cu6 pairs at 3.17 Å and all of the Cu1–Cu5 pairs at 5.39 Å", "energy_meV_per_magnetic_atom": -21}, {"order": "spins opposed in all of the Cu1–Cu4 pairs at 2.78 Å, none of the Cu3–Cu4 pairs at 2.81 Å, all of the Cu6–Cu6 pairs at 2.92 Å, all of the Cu3–Cu5 pairs at 3.09 Å, none of the Cu5–Cu6 pairs at 3.17 Å and none of the Cu1–Cu5 pairs at 5.39 Å", "energy_meV_per_magnetic_atom": -14.5}, {"order": "parallel spins", "energy_meV_per_magnetic_atom": 0}]}, "ground_state": {"method": "r²SCAN", "program": "dft", "energy_above_hull_meV_per_atom": 0}, "notes_on_the_results": {"notes": ["By their coarse meshes of k-points, the list's energies can be several meV off.", "The magnetic order is undecided, since the lowest states are too close to rank with confidence. One of them has opposed spins and no net moment, and the values are for another. Spins are parallel out to 2.91 Å, and opposed in all of the Cu3–Cu5 pairs at 3.10 Å and in none of the Cu1–Cu3 pairs at 3.21 Å.", "This is the lowest state found from 73 collinear starts. The list's distances and energies, per Cu, are from rougher runs with fewer k-points, on the structure relaxed from parallel spins. With the two compared states relaxed and with the full k-points, this state lies 24 meV per Cu below parallel spins. The list leaves out further states, from −21 up.", "Without a U, the gap in r²SCAN of a compound with moments on an open d shell can be several times too narrow."]}}